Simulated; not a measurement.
{"material": "amorphous SiO₂/largely crystalline HfO₂ with an oxide layer of 50% Ca and 50% V", "family": "dipole layers between amorphous silica and largely crystalline hafnia", "design": {"dopant": "V", "codopant": "Ca", "share": 50}, "added_cations_1e14_per_cm2": {"Ca": 3.63, "V": 3.63}, "method": "Learned potentials made this structure. NEP89 quenched the two films, and PET-MAD relaxed them, and then, with every mass set to 25 u, melted the middle of the stack at 5000 K, held it at 3200 K for 4.5 ps, cooled it to 1400 K in 9 ps and then to 100 K, and relaxed it. r²SCAN at 500 eV (PAW, Γ point, dipole correction) then relaxed it for up to 12 steps, towards 0.12 eV/Å. Atoms tagged 0 stayed where the potentials put them, and those tagged 2 moved as one body. The undoped stacks' and crystalline oxides' values were calculated beforehand in the DFT code, with the same PAW files. A threshold shift is the vacuum step of a blank, which is the same stack with a layer of HfO₂, less this stack's.", "check_against_measurements": "This method missed its check: for six elements, differences between mean shifts were 0.32 V off, where 0.25 was allowed and predicting no change gives 0.44. That supports a large change's direction, and not its size. The other quantities are unchecked. No measured shift was compared for Ca. No measured shift was compared for V.", "limits": "There is no silicon channel, gate metal or fixed charge, and the layer was put at the interface by hand. The potentials have no explicit long-range electrostatics. PET-MAD's energies favour large dipoles more than r²SCAN's do, so it probably exaggerates differences between layers. The slab's free faces can set its gap. The melt's height is fixed by an assumed volume for each oxide, which the added thickness mostly repeats.", "note": "This is one small glass. Its step scatters from glass to glass by 0.6 to 1.2 V, depending on the layer, so only the mean of many is a prediction. A state's shares are as the DFT code divides it among the atoms, and another division would give other shares.", "zero_of_the_shifts": "The blank only adds HfO₂ to HfO₂, which should shift nothing, yet its vacuum step lies 0.26 ± 0.05 V from that of the stack with no layer, for an unknown cause. So the zero of these shifts is unsure by about that much, and those from the blank were mostly more negative than the measured ones.", "threshold_shift_of_all_cells_V": {"mean": -0.454, "standard_error": 0.074, "cells": 126, "mean_from_the_stack_with_no_layer": -0.197}, "r2SCAN": {"vacuum_step_hafnia_less_silica_eV": -1.096, "slab_gap_eV": 1.559, "highest_filled_state_shares": {"Si": 0.04, "O": 0.94, "Hf": 0.0, "Ca": 0.01, "V": 0.0}, "lowest_empty_state_shares": {"Si": 0.0, "O": 0.24, "Hf": 0.03, "Ca": 0.0, "V": 0.74}, "threshold_shift_V": -0.837, "largest_force_left_eV_per_angstrom": 0.058, "dopants": {"Ca": {"effective_coordination_number": 4.4, "oxygen_bond_angstrom": 2.311, "share_of_its_oxygens_on_Si": 0.33, "share_of_its_oxygens_on_Hf": 0.61}, "V": {"effective_coordination_number": 4.22, "oxygen_bond_angstrom": 1.759, "share_of_its_oxygens_on_Si": 0.05, "share_of_its_oxygens_on_Hf": 0.89}}, "Si_O_Si_bridges": 45, "oxygens_on_one_Si": 6, "O_O_bonds": 0}, "structure_from_the_learned_potentials": {"cell_angstrom": [10.5, 10.5, 29.0], "elements": "Si O O O O Si Si O O O Si O Si O O Si Si O Si Si O O O O O O O Si O O Si O O O O O O O Si O Si Si O O Si O Si O O O O Si O O O O Si O O O Si O O Si O O Si O O Si Si Si O Hf Hf O O O O O O O O Hf O Hf O O O O O Hf O Hf O Hf O O O O O Hf Hf O O Hf Hf O O O O O Hf Hf O O O O Hf Hf O O O O Hf Hf O O O O Hf Hf O O Hf Hf O Hf Hf O O O Hf O O Ca O V O O O V Ca Ca O O O V O O Ca O V O O O", "tags": "0000010110110111001010101011001011000011011001010110110111100001101001002212221211111122212121211221211122121112221111221221121112222221122122111111111111111111111111", "positions_angstrom": [[2.89, 8.423, 5.738], [7.888, 6.806, 6.086], [8.286, 2.009, 7.065], [9.665, 8.575, 5.59], [4.387, 8.602, 5.163], [8.556, 0.365, 13.57], [6.776, 9.222, 8.62], [4.256, 3.401, 9.716], [0.31, 4.588, 12.743], [8.072, 8.752, 7.756], [0.612, 10.08, 12.394], [2.257, 6.257, 12.095], [1.938, 3.24, 6.805], [7.876, 0.936, 12.14], [6.521, 7.388, 12.0], [9.104, 5.83, 9.871], [1.843, 8.073, 8.279], [3.144, 2.26, 6.326], [7.974, 6.711, 11.821], [1.388, 6.0, 6.28], [6.194, 1.964, 10.505], [4.971, 0.527, 5.573], [1.49, 8.706, 12.283], [1.742, 9.541, 5.381], [0.048, 5.219, 10.189], [8.966, 5.626, 8.275], [8.873, 7.326, 10.552], [0.575, 4.092, 11.21], [0.643, 9.047, 7.738], [0.4, 2.81, 6.501], [0.48, 1.348, 10.056], [2.182, 4.626, 6.042], [4.025, 8.046, 11.584], [8.052, 5.193, 11.058], [7.006, 9.18, 5.328], [5.868, 2.868, 6.017], [1.496, 6.551, 7.812], [10.315, 5.756, 5.983], [2.423, 7.723, 11.431], [6.003, 8.194, 9.63], [8.16, 8.385, 6.162], [6.824, 0.55, 10.973], [3.372, 1.099, 17.925], [10.125, 0.452, 6.11], [8.85, 5.644, 6.651], [2.114, 1.538, 9.947], [0.329, 9.528, 6.2], [2.086, 7.983, 9.857], [4.987, 1.571, 8.077], [10.343, 2.664, 10.872], [2.628, 4.073, 13.776], [9.874, 1.693, 7.082], [0.174, 0.001, 10.852], [7.346, 10.423, 9.555], [2.157, 7.042, 5.303], [5.784, 9.956, 11.572], [5.542, 8.394, 11.18], [2.143, 3.92, 10.971], [9.668, 9.733, 13.152], [5.635, 9.435, 7.493], [4.702, 1.822, 6.484], [6.578, 3.609, 8.379], [3.113, 8.473, 7.355], [1.698, 5.358, 13.404], [1.384, 0.693, 13.179], [1.97, 3.516, 8.39], [2.696, 3.052, 9.751], [10.328, 1.296, 8.567], [8.047, 4.34, 6.187], [5.553, 2.629, 9.187], [7.188, 3.207, 6.909], [5.518, 9.542, 5.88], [3.509, 2.227, 22.009], [0.008, 0.756, 23.402], [3.412, 4.985, 19.697], [7.004, 2.226, 22.014], [5.253, 4.714, 23.779], [5.259, 7.155, 23.83], [1.853, 3.58, 20.154], [5.26, 9.963, 23.776], [3.886, 8.934, 18.243], [8.302, 5.479, 15.901], [8.742, 8.896, 20.156], [3.52, 10.296, 19.693], [10.335, 1.233, 18.209], [10.381, 5.241, 19.607], [0.005, 4.754, 21.822], [0.003, 7.478, 22.017], [0.014, 10.005, 21.818], [10.384, 9.052, 18.139], [1.761, 9.96, 23.773], [6.152, 4.745, 15.827], [3.506, 4.755, 21.824], [1.685, 2.462, 18.427], [0.006, 2.229, 22.016], [6.842, 4.988, 19.728], [6.354, 7.337, 17.873], [3.507, 7.475, 22.02], [8.754, 4.714, 23.778], [5.217, 6.234, 20.07], [7.011, 7.474, 22.011], [6.597, 9.526, 16.145], [8.803, 7.834, 18.295], [6.371, 6.936, 15.043], [1.761, 1.902, 23.826], [3.509, 0.756, 23.401], [5.27, 2.408, 18.112], [8.752, 7.158, 23.837], [1.593, 2.836, 16.415], [5.258, 3.586, 20.118], [8.863, 0.991, 20.19], [3.513, 10.0, 21.819], [7.007, 6.008, 23.406], [8.755, 3.344, 22.304], [4.709, 9.173, 15.523], [7.416, 10.208, 14.513], [6.461, 4.284, 17.904], [1.713, 6.067, 19.771], [7.006, 0.758, 23.405], [8.756, 8.594, 22.302], [1.8, 8.947, 20.136], [1.754, 4.71, 23.778], [8.76, 9.967, 23.77], [8.558, 3.614, 20.135], [3.267, 3.477, 15.546], [1.756, 8.591, 22.302], [10.327, 3.587, 18.467], [5.409, 8.869, 20.156], [7.501, 1.907, 18.269], [5.254, 1.907, 23.832], [5.256, 3.346, 22.304], [5.26, 8.592, 22.303], [1.75, 7.153, 23.832], [7.007, 10.004, 21.821], [0.002, 6.006, 23.408], [7.052, 10.396, 19.758], [10.29, 6.478, 18.034], [1.757, 3.344, 22.302], [3.504, 6.006, 23.409], [7.513, 9.599, 18.014], [8.754, 1.907, 23.831], [7.008, 4.752, 21.823], [0.122, 10.188, 19.72], [5.307, 0.92, 19.685], [5.158, 2.962, 16.149], [8.506, 3.462, 13.117], [3.737, 6.46, 18.155], [8.05, 6.845, 15.03], [6.774, 4.09, 14.17], [2.229, 9.69, 16.302], [3.472, 3.643, 18.128], [9.008, 2.242, 18.944], [3.608, 7.278, 14.927], [1.713, 7.707, 18.081], [1.596, 6.356, 14.626], [3.391, 1.272, 15.211], [8.629, 6.663, 13.298], [4.963, 7.535, 18.781], [8.458, 6.213, 19.659], [9.239, 1.639, 14.251], [0.797, 1.022, 15.216], [8.446, 8.14, 16.138], [3.697, 0.029, 16.286], [5.572, 0.541, 16.934], [1.786, 0.926, 19.83], [4.228, 5.289, 15.646]]}, "structure_after_r2SCAN": {"cell_angstrom": [10.5, 10.5, 29.0], "elements": "Si O O O O Si Si O O O Si O Si O O Si Si O Si Si O O O O O O O Si O O Si O O O O O O O Si O Si Si O O Si O Si O O O O Si O O O O Si O O O Si O O Si O O Si O O Si Si Si O Hf Hf O O O O O O O O Hf O Hf O O O O O Hf O Hf O Hf O O O O O Hf Hf O O Hf Hf O O O O O Hf Hf O O O O Hf Hf O O O O Hf Hf O O O O Hf Hf O O Hf Hf O Hf Hf O O O Hf O O Ca O V O O O V Ca Ca O O O V O O Ca O V O O O", "tags": "0000010110110111001010101011001011000011011001010110110111100001101001002212221211111122212121211221211122121112221111221221121112222221122122111111111111111111111111", "positions_angstrom": [[2.89, 8.423, 5.738], [7.888, 6.806, 6.086], [8.286, 2.009, 7.065], [9.665, 8.575, 5.59], [4.387, 8.602, 5.163], [8.589, 0.414, 13.498], [6.776, 9.222, 8.62], [4.265, 3.43, 9.694], [0.325, 4.666, 12.708], [8.072, 8.752, 7.756], [0.651, 10.184, 12.364], [2.207, 6.356, 12.008], [1.938, 3.24, 6.805], [7.964, 0.982, 12.036], [6.546, 7.361, 11.962], [9.147, 5.868, 9.846], [1.843, 8.073, 8.279], [3.144, 2.26, 6.326], [8.026, 6.755, 11.769], [1.388, 6.0, 6.28], [6.171, 1.966, 10.504], [4.971, 0.527, 5.573], [1.598, 8.851, 12.291], [1.742, 9.541, 5.381], [0.101, 5.284, 10.154], [8.966, 5.626, 8.275], [8.864, 7.374, 10.46], [0.614, 4.156, 11.183], [0.643, 9.047, 7.738], [0.4, 2.81, 6.501], [0.49, 1.385, 10.045], [2.182, 4.626, 6.042], [4.063, 8.072, 11.634], [8.127, 5.223, 11.046], [7.006, 9.18, 5.328], [5.868, 2.868, 6.017], [1.496, 6.551, 7.812], [10.315, 5.756, 5.983], [2.446, 7.825, 11.41], [5.992, 8.207, 9.627], [8.16, 8.385, 6.162], [6.849, 0.567, 10.944], [3.503, 1.475, 17.687], [10.125, 0.452, 6.11], [8.85, 5.644, 6.651], [2.126, 1.562, 9.952], [0.329, 9.528, 6.2], [2.124, 8.068, 9.845], [4.987, 1.571, 8.077], [10.363, 2.729, 10.84], [2.687, 4.235, 13.63], [9.874, 1.693, 7.082], [0.174, 0.029, 10.82], [7.34, 10.443, 9.522], [2.157, 7.042, 5.303], [5.854, 9.954, 11.586], [5.58, 8.403, 11.184], [2.175, 3.963, 10.952], [9.736, 9.802, 13.14], [5.635, 9.435, 7.493], [4.702, 1.822, 6.484], [6.578, 3.609, 8.379], [3.113, 8.473, 7.355], [1.696, 5.483, 13.347], [1.373, 0.878, 13.064], [1.97, 3.516, 8.39], [2.71, 3.07, 9.747], [10.328, 1.296, 8.567], [8.047, 4.34, 6.187], [5.55, 2.634, 9.179], [7.188, 3.207, 6.909], [5.518, 9.542, 5.88], [3.625, 2.613, 21.724], [0.124, 1.143, 23.117], [3.523, 5.356, 19.393], [7.12, 2.612, 21.728], [5.37, 5.1, 23.494], [5.376, 7.541, 23.545], [1.976, 3.961, 19.866], [5.376, 10.35, 23.49], [3.922, 9.289, 17.998], [8.402, 5.718, 15.754], [8.879, 9.28, 19.89], [3.614, 10.676, 19.432], [10.433, 1.582, 17.926], [10.496, 5.6, 19.322], [0.122, 5.14, 21.537], [0.119, 7.864, 21.732], [0.13, 10.392, 21.533], [10.518, 9.41, 17.868], [1.877, 10.347, 23.488], [6.303, 4.985, 15.53], [3.622, 5.141, 21.538], [1.784, 2.819, 18.169], [0.123, 2.615, 21.731], [6.959, 5.334, 19.451], [6.3, 7.85, 17.42], [3.623, 7.862, 21.734], [8.871, 5.1, 23.492], [5.349, 6.603, 19.732], [7.127, 7.86, 21.725], [6.576, 9.64, 15.991], [8.963, 8.207, 18.043], [6.533, 7.215, 14.808], [1.877, 2.288, 23.54], [3.626, 1.142, 23.115], [5.387, 2.74, 17.877], [8.869, 7.544, 23.552], [1.669, 3.126, 16.176], [5.354, 3.947, 19.831], [8.99, 1.372, 19.927], [3.629, 10.386, 21.533], [7.123, 6.394, 23.121], [8.871, 3.73, 22.019], [4.661, 9.389, 15.302], [7.387, 10.235, 14.313], [6.569, 4.629, 17.637], [1.827, 6.432, 19.49], [7.122, 1.145, 23.119], [8.872, 8.98, 22.016], [1.908, 9.323, 19.863], [1.87, 5.096, 23.493], [8.877, 10.353, 23.484], [8.67, 3.973, 19.848], [3.4, 3.73, 15.387], [1.872, 8.978, 22.016], [10.426, 3.935, 18.195], [5.518, 9.217, 19.855], [7.589, 2.225, 18.019], [5.371, 2.293, 23.547], [5.372, 3.732, 22.019], [5.376, 8.978, 22.018], [1.867, 7.539, 23.546], [7.123, 10.39, 21.536], [0.118, 6.392, 23.122], [7.174, 10.764, 19.472], [10.421, 6.821, 17.759], [1.874, 3.73, 22.017], [3.62, 6.392, 23.124], [7.656, 9.933, 17.758], [8.871, 2.293, 23.546], [7.124, 5.138, 21.537], [0.243, 10.55, 19.445], [5.424, 1.274, 19.432], [5.328, 3.208, 15.9], [8.523, 3.421, 12.868], [3.819, 6.803, 17.855], [8.212, 7.09, 14.871], [6.934, 4.382, 13.857], [2.234, 10.122, 16.165], [3.578, 4.012, 17.797], [9.115, 2.595, 18.669], [3.76, 7.457, 14.474], [1.823, 8.054, 17.741], [1.675, 6.502, 14.555], [3.511, 1.561, 14.966], [8.81, 6.878, 13.165], [5.009, 7.918, 18.48], [8.542, 6.585, 19.351], [9.208, 1.71, 14.192], [0.818, 1.294, 15.106], [8.601, 8.399, 15.939], [3.772, 0.326, 16.054], [5.623, 0.734, 16.704], [1.886, 1.303, 19.571], [4.396, 5.542, 15.319]]}, "run_times": ["melt and quench of 2 cells with the learned potential PET-MAD, 64 runs (166 atoms): 2,355 to 5,177 s each on 4 vCPUs (AMD EPYC, Intel Xeon).", "r²SCAN relaxation, 128 runs (166 atoms): 123 to 894 s each on 16 vCPUs (AMD EPYC, Intel Xeon).", "HSE06 single point, 4 runs (166 atoms): 862 to 1,132 s each on 16 vCPUs (Intel Xeon)."]}